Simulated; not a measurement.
{"formula": "Ca4Ag2Au", "space_group": "R-3m", "property": "electric field gradients and quadrupole couplings", "method": {"name": "r²SCAN", "program": "dft", "known_error": "These runs use's own PAW data, which differ from the ground state's."}, "notes": ["The gradients are for atoms at rest. Vzz is the tensor's principal value of largest size. A coupling is the size of eQVzz/h, for the isotope's tabulated quadrupole moment Q (Stone, IAEA, INDC(NDS)-0833, 2021). A site's number counts its element's sites in the structure's order.", "Spin–orbit coupling is left out, which can move the gradients at and beside Au. In our tests it moved some heavy elements' by next to nothing, and Bi's in Bi₂Se₃ by over half."], "caution": "Some of these results are doubtful; see the notes after them.", "structure": {"cell": {"a": 5.157, "c": 25.332}, "sites": [["Ca", "6c", 0, 0, 0.1235], ["Ca", "6c", 0, 0, 0.3733], ["Ag", "6c", 0, 0, 0.2499], ["Au", "3a", 0, 0, 0]], "relaxed_in": "r²SCAN", "starting_structure": "a calculated one from the Alexandria database"}, "values": {"sites": {"Ca1": {"Vzz_1e21_V_per_m2": -1.59, "asymmetry": 0.0, "isotope": "43Ca", "quadrupole_coupling_size_MHz": 1.57, "highest_NQR_line_MHz": 0.336}, "Ca2": {"Vzz_1e21_V_per_m2": 1.66, "asymmetry": 0.0, "isotope": "43Ca", "quadrupole_coupling_size_MHz": 1.64, "highest_NQR_line_MHz": 0.352}, "Ag": {"Vzz_1e21_V_per_m2": -1.31, "asymmetry": 0.0}, "Au": {"Vzz_1e21_V_per_m2": -0.52, "asymmetry": 0.0, "Vzz_axis": "along c (towards a neighbouring Ca)", "isotope": "197Au", "quadrupole_coupling_size_MHz": 6.83, "highest_NQR_line_MHz": 3.41}}}, "ground_state": {"method": "r²SCAN", "program": "dft", "energy_above_hull_meV_per_atom": 84, "magnetic_order": "none"}, "notes_on_the_results": {"notes": ["At Au, a coarser mesh of k-points changes the gradient by 12%.", "By Löwdin's projections in the DFT code, Au's d orbitals hold 9.69 electrons, and dxy + dx²−y² − (dxz + dyz)/2 − dz² is 0.00, with z along the axis of Vzz. These counts move charge from anions to cations, so they compare only between sites with like neighbours, and to about 0.03 electron. A positive imbalance makes Vzz more positive, but uneven p orbitals, which aren't counted, often outweigh it.", "The gradient at Au is less sure than the known error says. Those of linear gold(I) were 11 to 38% too small, and those of square-planar gold(III) up to 1.9 mm/s off, most of all where the measured one is near zero.", "At Ca1, Ca2 and Ag, a coarser mesh of k-points may change the gradient by up to a quarter, or by 0.04 × 10²¹ V/m² where it is small."]}, "run_times": {"this_property": ["r²SCAN single point with electric field gradients (7 atoms, 2,048 k-points): 87 s on 4 vCPUs (Intel Xeon).", "r²SCAN single point with electric field gradients on a coarser k-mesh as a check (7 atoms, 1,323 k-points): 56 s on 4 vCPUs (Intel Xeon).", "r²SCAN single point (7 atoms, 500 k-points): 23 s on 4 vCPUs (Intel Xeon).", "Together these used 11 vCPU-minutes."]}}